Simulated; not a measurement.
{"formula": "Sc2Ru2Ga", "space_group": "Immm", "property": "Mössbauer parameters", "of": {"nucleus": "99Ru"}, "method": {"name": "r²SCAN", "program": "dft", "known_error": "In our tests its isomer shifts missed 11 measured ones by 0.06 mm/s on average, of a range of 1.9."}, "notes": ["The parameters are for atoms at rest. Velocities are for the γ ray of 89.4 keV. The coupling is eQVzz, for the excited level's tabulated quadrupole moment Q of +231 mb (Stone, IAEA, INDC(NDS)-0833, 2021).", "The isomer shift is against Ru metal, from the density at the nucleus by a straight line that is fitted to the measured shifts of 11 sites. Four of those are complex ions, which we calculated in salts of our own choice. We haven't compared this nucleus's calculated couplings with measured ones."], "values": {"sites": {"Ru": {"isomer_shift_mm_per_s": 0.1, "quadrupole_coupling_mm_per_s": -0.71, "Vzz_1e21_V_per_m2": -9.12, "asymmetry": 0.31, "Vzz_axis": "along b (towards a neighbouring Ru)"}}}, "structure": {"cell": {"a": 4.108, "b": 5.514, "c": 7.737}, "sites": [["Sc", "4i", 0, 0, 0.2913], ["Ru", "4g", 0, 0.2772, 0], ["Ga", "2b", 0, 0.5, 0.5]], "relaxed_in": "r²SCAN", "starting_structure": "a calculated one from the Alexandria database"}, "ground_state": {"method": "r²SCAN", "program": "dft", "energy_above_hull_meV_per_atom": 86, "magnetic_order": "none"}, "notes_on_the_results": {"notes": ["By Löwdin's projections, Ru's d orbitals hold 7.56 electrons, and dxy + dx²−y² − (dxz + dyz)/2 − dz² is +0.22, with z along the axis of Vzz. These counts move charge from anions to cations, so they compare only between sites with like neighbours, and to about 0.03 electron. A positive imbalance makes Vzz more positive, but uneven p orbitals, which aren't counted, often outweigh it."]}, "run_times": {"this_property": ["r²SCAN single point with electric field gradients (5 atoms, 4,800 k-points): 15 s on 16 vCPUs (AMD EPYC).", "r²SCAN single point with electric field gradients (5 atoms, 2,304 k-points): 28 s on 4 vCPUs (AMD EPYC).", "r²SCAN single point (5 atoms, 1,152 k-points): 23 s on 4 vCPUs (AMD EPYC).", "Together these used 7.4 vCPU-minutes."]}}